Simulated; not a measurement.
{"formula": "Sc3Te4", "space_group": "Cmmm", "property": "Bader charges", "method": {"name": "r²SCAN+rVV10, with Bader's analysis of the density", "program": "our DFT code", "known_error": "In our tests on over 100 crystals, our DFT code's and VASP's mean charges of an element differed by 0.01 e in the median, and by about 0.3 e at most, in perchlorates, where our DFT code's match a calculation with all the electrons."}, "notes": ["Sites are numbered by element in the order of the structure's list, and are given only where an element's atoms differ by 0.05 e or more.", "A Bader charge is not an oxidation state: in a salt it's usually smaller, and in an alloy it also counts how the atoms share the space.", "Our own script averages the atoms' charges, and gives any maximum of the density on a bond between two like atoms of a non-metal or metalloid to those atoms.", "Electrons between the atoms, as in an electride, count as an atom's unless the density has a maximum there.", "The values leave out spin–orbit coupling."], "values": {"mean_charges_e": {"Sc": 1.63, "Te": -1.23}, "charges_of_unlike_sites_e": {"Te1": -1.18, "Te2": -1.27}, "mean_basin_volumes_Å3": {"Sc": 12.0, "Te": 40.1}}, "structure": {"cell": {"a": 8.321, "b": 11.494, "c": 4.108}, "sites": [["Sc", "2a", 0, 0, 0], ["Sc", "4f", 0.25, 0.25, 0.5], ["Te", "4h", 0.251, 0, 0.5], ["Te", "4i", 0, 0.257, 0]], "relaxed_in": "r²SCAN+rVV10", "starting_structure": "a calculated one from the Alexandria database"}, "ground_state": {"method": "r²SCAN+rVV10", "program": "our DFT code", "energy_above_hull_meV_per_atom": 19, "magnetic_order": "none"}, "notes_on_the_results": {"notes": ["The remaining notes are on the crystal's structure and ground state.", "The crystal lies 19 meV per atom above another structure of this formula, one built by analogy with a form of Y₃Te₄, in space group Pbam."]}, "run_times": {"this_property": ["Our DFT code, r²SCAN+rVV10 single point with Bader charges (7 atoms, 432 k-points): 37 s on 4 vCPUs (AMD EPYC)."]}}